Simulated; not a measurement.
{"formula": "PdGeS3", "space_group": "C2/m", "property": "lattice thermal conductivity", "of": {"temperature_K": 600}, "method": {"name": "the phonons' Boltzmann equation with three-phonon, four-phonon and isotope scattering, and wave-like tunnelling between branches, on forces from r²SCAN+rVV10", "program": "The DFT code, phono3py 4.13 and FourPhonon 1.3, with our own scripts for the force constants", "known_error": "In our test of r²SCAN+rVV10 near 300 K on 14 crystals of layers or chains, and none of molecules, it was typically a factor of 1.4 from the measured value, and mostly too high."}, "notes": ["The crystal is taken as perfectly ordered, and any mixing of its elements on one kind of site, as in a solid solution, would usually lower the conductivity, and greatly if their masses differ widely.", "The conductivity is a mean over directions, for the perfect lattice as it is at 0 K, whether or not that survives to this temperature.", "The force constants were fitted to the forces in 142 randomly displaced supercells, with Born charges found by perturbation theory with r²SCAN.", "Across weak bonds the value is the least sure: in three layered crystals, other random supercells moved it by 11 to 24%, and the ratio of the best direction to the worst by up to 37%.", "The strongest bonds set the cubic forces' share, which says little of a loosely held atom.", "The carriers' medians are weighted by the heat that each mode carries, and that of the free path needn't be the product of the other two. These medians follow whichever modes still carry the heat, so more scattering can raise them.", "The carriers' speed along a direction is only its part that way, and the figures that name no direction are of the mean.", "Branches are counted from the lowest at each wavevector.", "The phonons' mesh has 1,190 wavevectors, and a listed mode's share of the heat is that of all its equivalent wavevectors together. The modes nearest Γ also stand for the longer waves that the mesh misses, so their shares, and those of the lowest frequencies, depend on the mesh. The four-phonon rates are sampled at random, so the lifetime and share of a mode that is scattered mostly that way can be far off.", "Tunnelling between branches is in the conductivity, and is left out of the shares of the heat and of the medians.", "The grains' walls are taken to scatter every phonon. The values by axis within one grain have the bulk crystal's tunnelling.", "An element's sites are numbered in the order in which the structure lists them.", "Wavevectors q are in the reciprocal axes of the conventional cell.", "The remaining notes are on the crystal's structure and ground state.", "The gap in r²SCAN+rVV10 is typically 20 to 30% too narrow, by our tests."], "structure": {"cell": {"a": 14.185, "b": 3.462, "c": 9.102, "beta": 106.76}, "sites": [["Pd", "4i", 0.1137, 0, 0.4724], ["Ge", "4i", 0.4145, 0, 0.1917], ["S", "4i", 0.1289, 0, 0.9679], ["S", "4i", 0.3227, 0, 0.3543], ["S", "4i", 0.4221, 0, 0.7073]], "relaxed_in": "r²SCAN+rVV10", "starting_structure": "a calculated one from the Materials Project"}, "values": {"conductivity_W_per_m_K": 7.2, "conductivity_by_axis_W_per_m_K": {"a": 0.74, "b": 20, "c": 0.95}, "principal_conductivities_W_per_m_K": [0.74, 0.98, 20], "isotopically_pure_conductivity_W_per_m_K": 7.4, "conductivity_in_100_nm_grains_W_per_m_K": 5.3, "conductivity_by_axis_within_one_100_nm_grain_W_per_m_K": {"a": 0.55, "b": 14, "c": 0.73}, "frequency_below_which_heat_is_carried_in_100_nm_grains_cm-1": {"50%": 79, "90%": 154}, "percent_of_heat_by_the_lowest_three_branches_in_100_nm_grains": 41, "lattice_thermal_diffusivity_mm2_per_s": 3.9, "isochoric_heat_capacity_MJ_per_m3_K": 1.87, "heat_carriers": {"median_free_path_nm": 33, "median_speed_km_per_s": 2.7, "median_lifetime_ps": 9.9, "percent_of_heat_capacity_that_carries_half_the_heat": 3.1}, "heat_carriers_along_the_best_direction": {"median_speed_km_per_s": 2.8, "median_lifetime_ps": 9.7, "percent_of_heat_capacity_that_carries_half_the_heat": 2.8}, "heat_carriers_along_the_worst_direction": {"median_speed_km_per_s": 1.1, "median_lifetime_ps": 12, "percent_of_heat_capacity_that_carries_half_the_heat": 0.32}, "frequency_below_which_heat_is_carried_cm-1": {"50%": 73, "90%": 143}, "percent_of_heat_by_frequency_cm-1": {"0 to 20": 6, "20 to 40": 21, "40 to 60": 11, "60 to 80": 20, "80 to 100": 14, "100 to 120": 13, "120 to 140": 5, "140 to 160": 4, "160 to 180": 4, "over 180": 3}, "percent_of_heat_by_branch": {"1": 10, "2": 22, "3": 16, "4": 9, "5": 5, "6": 6, "7 to 30": 33}, "modes_that_carry_the_most_heat": [{"branch": 3, "at": "q = (1/5, 1/17, 0)", "equivalent_wavevectors": 4, "frequency_cm-1": 34, "speed_km_per_s": 5.4, "lifetime_ps": 38, "percent_of_heat": 2.0}, {"branch": 3, "at": "q = (0, 1/17, 0)", "equivalent_wavevectors": 2, "frequency_cm-1": 33, "speed_km_per_s": 5.6, "lifetime_ps": 45, "percent_of_heat": 1.6}, {"branch": 3, "at": "q = (1/5, 1/17, −1/7)", "equivalent_wavevectors": 4, "frequency_cm-1": 35, "speed_km_per_s": 5.2, "lifetime_ps": 27, "percent_of_heat": 1.3}, {"branch": 3, "at": "q = (0, 1/17, 1/7)", "equivalent_wavevectors": 4, "frequency_cm-1": 36, "speed_km_per_s": 5.1, "lifetime_ps": 20, "percent_of_heat": 1.0}, {"branch": 3, "at": "q = (2/5, 1/17, 0)", "equivalent_wavevectors": 4, "frequency_cm-1": 36, "speed_km_per_s": 4.8, "lifetime_ps": 21, "percent_of_heat": 0.7}, {"branch": 3, "at": "q = (2/5, 1/17, −1/7)", "equivalent_wavevectors": 4, "frequency_cm-1": 36, "speed_km_per_s": 4.8, "lifetime_ps": 18, "percent_of_heat": 0.6}, {"branch": 3, "at": "q = (1/5, 1/17, 1/7)", "equivalent_wavevectors": 4, "frequency_cm-1": 38, "speed_km_per_s": 4.7, "lifetime_ps": 16, "percent_of_heat": 0.5}, {"branch": 2, "at": "q = (0, 1/17, 0)", "equivalent_wavevectors": 2, "frequency_cm-1": 14, "speed_km_per_s": 2.8, "lifetime_ps": 50, "percent_of_heat": 0.5}], "heat_capacity_weighted_anharmonic_linewidth_percent_of_frequency": 1.6, "cubic_forces_at_classical_thermal_displacements_percent_of_harmonic": 23, "four_phonon_percent_of_heat_carrying_phonons_scattering": 21, "tunnelling_percent_of_conductivity": 2}, "ground_state": {"method": "r²SCAN+rVV10", "program": "dft", "energy_above_hull_meV_per_atom": 0, "magnetic_order": "none"}, "notes_on_the_results": {"notes": ["The direction of the lowest principal value lies 3° from a.", "The conductivity would be 45% higher without four-phonon scattering, and 20% lower in the relaxation-time approximation. The rise without four-phonon scattering is more than those collisions' share suggests, partly since it rests on modes with little other scattering, which are sampled coarsely.", "Our own correction for the longest sound waves, which phono3py's mesh samples poorly, gives 4% of the conductivity.", "By the fitted force constants, the lowest optical mode at Γ is 52 cm⁻¹, with 41% of its kinetic energy on Ge, 39% on S (14% on S2 and 14% on S3) and 20% on Pd; and the lowest mode of the waves that double the cell, at the zone-boundary point q = (1, 0, 0), is 21 cm⁻¹, moving the atoms mostly along c, with 39% of its kinetic energy on Pd, 35% on S (12% on S1 and 12% on S3) and 26% on Ge. Under 40 cm⁻¹ the fit can be off by tens of cm⁻¹, and can hide a weak instability.", "A separate calculation of its harmonic spectrum, by frozen waves, found no imaginary mode at its own wavevectors."]}, "run_times": {"this_property": ["Drawing of randomly displaced supercells: 2 s on 4 vCPUs (AMD EPYC).", "r²SCAN+rVV10 single point, 128 runs: from 7 s (40 atoms, 2×2×2 k-mesh) to 69 s (50 atoms, 24 k-points) on 16 vCPUs, summing to 28 min.", "r²SCAN+rVV10 single point, 18 runs (30 atoms, 2×2×2 k-mesh): 15 to 20 s each on 4 vCPUs (AMD EPYC), summing to 5.3 min.", "r²SCAN DFPT permittivity and Born charges with their ground state (10 atoms, 81 k-points, 192-point k-mesh for the density and further k-points of its own for the field's response): 35 s on 16 vCPUs (AMD EPYC).", "phono3py and FourPhonon, phonon Boltzmann transport with three-phonon scattering and randomly sampled four-phonon processes, after a fit of force constants to given forces (10 atoms, 1,190 three-phonon q-points): 7.3 min on 16 vCPUs (AMD EPYC).", "Together these used 10 vCPU-hours."]}}